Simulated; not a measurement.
{"formula": "LaPd6Sb3", "space_group": "P1", "property": "Mössbauer parameters", "of": {"nucleus": "121Sb"}, "method": {"name": "r²SCAN", "program": "dft", "known_error": "In our tests its isomer shifts missed 16 measured ones by 0.5 mm/s on average, and its quadrupole couplings missed 83 measured ones of various elements, three of them Sb's, by 10% in the median."}, "notes": ["The parameters are for atoms at rest. Velocities are for the γ ray of 37.13 keV. The coupling is eQVzz, for the ground level's tabulated quadrupole moment Q of −543 mb (Stone, IAEA, INDC(NDS)-0833, 2021). A site's number counts its element's sites in the structure's order.", "The isomer shift is against InSb, from the density at the nucleus by a straight line that is fitted to the measured shifts of 16 sites. In our tests that line put InSb itself at +0.47 mm/s, and not at zero. How well it ranks similar crystals hasn't been tested.", "Spin–orbit coupling is left out, which can move the gradients at and beside Sb. In our tests it moved some heavy elements' by next to nothing, and Bi's in Bi₂Se₃ by over half."], "structure": {"cell": {"a": 5.619, "b": 5.756, "c": 7.367, "alpha": 68.57, "beta": 80.83, "gamma": 63.03}, "sites": [["La", "1a", 0, 0, 0], ["Pd", "1a", 0.0387, 0.9214, 0.6003], ["Pd", "1a", 0.1122, 0.3983, 0.6017], ["Pd", "1a", 0.4464, 0.4404, 0.2147], ["Pd", "1a", 0.5139, 0.9096, 0.1915], ["Pd", "1a", 0.5887, 0.4852, 0.5627], ["Pd", "1a", 0.7614, 0.6346, 0.895], ["Sb", "1a", 0.3411, 0.4003, 0.8927], ["Sb", "1a", 0.5423, 0.9762, 0.543], ["Sb", "1a", 0.9469, 0.3854, 0.2783]], "relaxed_in": "r²SCAN", "starting_structure": "a calculated one from the Alexandria database"}, "values": {"sites": {"Sb1": {"isomer_shift_mm_per_s": 0.74, "quadrupole_coupling_mm_per_s": -3.01, "Vzz_1e21_V_per_m2": 6.86, "asymmetry": 0.07, "Vzz_axis": "at 35° to its shortest bond (to Pd)"}, "Sb2": {"isomer_shift_mm_per_s": -0.06, "quadrupole_coupling_mm_per_s": 2.98, "Vzz_1e21_V_per_m2": -6.8, "asymmetry": 0.72, "Vzz_axis": "towards a neighbouring Pd"}, "Sb3": {"isomer_shift_mm_per_s": 0.06, "quadrupole_coupling_mm_per_s": 6.56, "Vzz_1e21_V_per_m2": -15.0, "asymmetry": 0.36, "Vzz_axis": "at 70° to its shortest bond (to Pd)"}}, "mean_isomer_shift_mm_per_s": 0.25}, "ground_state": {"method": "r²SCAN", "program": "dft", "energy_above_hull_meV_per_atom": 121, "magnetic_order": "none"}, "notes_on_the_results": {"notes": ["By Löwdin's projections, Sb1's valence shell holds 1.57 s and 3.43 p electrons, of which the p orbital along the axis of Vzz holds 1.09 electrons, and the two across it 1.17 each on average; Sb2's valence shell holds 1.65 s and 3.28 p electrons, of which the p orbital along the axis of Vzz holds 1.13 electrons, and the two across it 1.08 each on average; Sb3's valence shell holds 1.62 s and 3.41 p electrons, of which the p orbital along the axis of Vzz holds 1.25 electrons, and the two across it 1.08 each on average. These counts move charge from anions to cations, so they compare only between sites with like neighbours, and to about 0.03 electron. In our tests an imbalance of under 0.2 electron followed the gradient poorly. In a few test crystals an s electron was worth about −19 mm/s of shift, and a p electron +1."]}, "run_times": {"this_property": ["r²SCAN single point with electric field gradients, 2 runs (10 atoms): 2.2 min (1,056 k-points) and 4.5 min (2,100 k-points) on 16 vCPUs (Intel Xeon).", "r²SCAN single point (10 atoms, 486 k-points): 44 s on 16 vCPUs (AMD EPYC).", "Together these used 2.0 vCPU-hours."]}}